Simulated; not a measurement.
{"material": "amorphous SiO₂/largely crystalline HfO₂ with an oxide layer of 50% Ac and 50% Tl, at 3.6×10¹⁴ cations/cm²", "family": "thinner and thicker dipole layers between amorphous silica and largely crystalline hafnia", "design": {"dopant": "Ac", "codopant": "Tl", "share": 50, "cations": 4}, "added_cations_1e14_per_cm2": {"Ac": 1.81, "Tl": 1.81}, "method": "Learned potentials made this structure. NEP89 quenched the two films, and PET-MAD relaxed them, and then, with every mass set to 25 u, melted the middle of the stack at 5000 K, held it at 3200 K for 4.5 ps, cooled it to 1400 K in 9 ps and then to 100 K, and relaxed it. r²SCAN at 500 eV (PAW, Γ point, dipole correction) then relaxed it for up to 12 steps, towards 0.12 eV/Å. Atoms tagged 0 stayed where the potentials put them, and those tagged 2 moved as one body. The undoped stacks' and crystalline oxides' values were calculated beforehand in the DFT code, with the same PAW files. A threshold shift is the vacuum step of a blank, which is the same stack with a layer of HfO₂, less this stack's. The blank's layer has as many cations as this one. What HSE06 adds to the blank is taken from a blank with eight. No cell was tested for whether bonds still join the silica to the hafnia.", "check_against_measurements": "At this dose the method failed its check. With La, Al and Y, mean shifts from the blank were 0.165 V off, where predicting no shift gives 0.166, though the three came out in the measured order. From the stack with no layer, which wasn't the check's zero, they were 0.05 V off. The measured values were interpolated or scaled from other doses, and the other elements and quantities are unchecked at this one. No measured shift was compared for Ac. No measured shift was compared for Tl.", "limits": "There is no silicon channel, gate metal or fixed charge, and the layer was put at the interface by hand. The potentials have no explicit long-range electrostatics. PET-MAD's energies favour large dipoles more than r²SCAN's do, so it probably exaggerates differences between layers. The slab's free faces can set its gap. The melt's height is fixed by an assumed volume for each oxide, which the added thickness mostly repeats.", "note": "This is one small glass. Its step scatters from glass to glass by 0.6 to 1.2 V, depending on the layer, so only the mean of many is a prediction. A state's shares are as the DFT code divides it among the atoms, and another division would give other shares.", "zero_of_the_shifts": "The blank only adds HfO₂ to HfO₂, which should shift nothing, yet its vacuum step lies 0.21 ± 0.05 V from that of the stack with no layer, for an unknown cause. So the zero of these shifts is unsure by about that much, and those from the blank were mostly more negative than the measured ones.", "threshold_shift_of_all_cells_V": {"mean": -0.551, "standard_error": 0.073, "cells": 127, "mean_from_the_stack_with_no_layer": -0.332}, "r2SCAN": {"vacuum_step_hafnia_less_silica_eV": -1.665, "slab_gap_eV": 4.062, "highest_filled_state_shares": {"Si": 0.01, "O": 0.63, "Hf": 0.03, "Ac": 0.01, "Tl": 0.32}, "lowest_empty_state_shares": {"Si": 0.0, "O": 0.4, "Hf": 0.6, "Ac": 0.0, "Tl": 0.0}, "threshold_shift_V": -0.743, "largest_force_left_eV_per_angstrom": 0.08, "dopants": {"Ac": {"effective_coordination_number": 4.88, "oxygen_bond_angstrom": 2.491, "share_of_its_oxygens_on_Si": 0.5, "share_of_its_oxygens_on_Hf": 0.67}, "Tl": {"effective_coordination_number": 4.93, "oxygen_bond_angstrom": 2.795, "share_of_its_oxygens_on_Si": 0.67, "share_of_its_oxygens_on_Hf": 0.58}}, "Si_O_Si_bridges": 43, "oxygens_on_one_Si": 10, "O_O_bonds": 0}, "structure_from_the_learned_potentials": {"cell_angstrom": [10.5, 10.5, 28.0], "elements": "Si O O O O O Si O O O O O Si Si O Si O O O Si O O O Si O Si Si Si O O Si Si O Si Si Si O O O Si Si O Si O O Si O O O O O Si O Si O O O O Si O Si O Si O O O O O O O O O O O O O O O Hf Hf O O O O O Hf Hf Hf Hf O O O O O O O Hf O Hf Hf O Hf O Hf Hf O O O O O Hf O O O O O O Hf O O O Hf O O Hf Hf O Hf O O Hf O Hf Hf O Hf O O O O O O Hf Hf O O Ac O O Ac Tl Tl", "tags": "11011111001111111000010010000111011000100000100000101010101000101110011111122212122121211121221121222221222111211212211212111112221221221112221111111111", "positions_angstrom": [[0.242, 1.874, 11.61], [1.895, 0.398, 14.418], [5.498, 1.942, 7.7], [7.667, 8.788, 15.575], [6.774, 3.434, 17.82], [3.663, 7.268, 10.126], [2.391, 6.551, 9.364], [7.69, 2.05, 15.34], [8.62, 5.064, 6.601], [3.021, 6.167, 7.907], [3.414, 0.471, 12.234], [7.09, 3.543, 10.61], [4.814, 8.371, 10.313], [6.071, 2.712, 11.579], [4.833, 6.234, 13.448], [9.47, 4.26, 12.877], [6.49, 5.965, 11.344], [2.45, 4.68, 5.698], [6.457, 4.384, 7.93], [3.416, 8.642, 6.162], [3.221, 0.674, 7.34], [8.125, 5.712, 9.235], [1.993, 8.897, 6.958], [6.089, 3.212, 6.878], [8.323, 4.262, 14.029], [8.752, 9.887, 7.223], [2.376, 6.126, 6.392], [6.188, 8.374, 7.713], [5.011, 3.895, 5.875], [3.592, 1.741, 9.802], [5.986, 6.932, 12.537], [4.238, 0.693, 10.859], [9.232, 0.253, 5.923], [7.663, 5.074, 10.648], [7.125, 3.183, 14.344], [0.744, 7.982, 7.484], [3.233, 3.182, 7.693], [9.786, 8.64, 7.395], [1.135, 7.561, 9.02], [7.53, 5.58, 7.717], [8.826, 3.444, 6.502], [0.48, 1.343, 7.541], [0.002, 1.269, 5.981], [3.533, 9.895, 5.131], [1.978, 5.369, 10.339], [3.462, 3.5, 6.094], [7.404, 2.807, 6.03], [4.726, 8.61, 7.095], [8.807, 0.345, 8.542], [3.287, 2.171, 5.187], [7.21, 7.395, 13.464], [3.953, 1.818, 8.242], [0.558, 0.334, 12.092], [2.821, 0.724, 5.734], [4.698, 3.462, 11.834], [9.991, 2.781, 5.574], [5.768, 1.181, 11.06], [9.069, 2.975, 8.044], [7.811, 7.28, 14.975], [6.768, 6.92, 7.294], [9.789, 1.638, 8.601], [0.836, 6.633, 6.554], [1.965, 0.767, 12.892], [7.237, 9.408, 7.049], [4.154, 9.807, 10.071], [10.43, 1.933, 10.049], [9.622, 2.683, 12.425], [3.229, 7.18, 5.481], [1.272, 0.677, 5.22], [8.973, 5.108, 11.6], [6.845, 2.378, 12.968], [6.09, 8.332, 9.319], [9.013, 5.42, 19.244], [8.757, 7.227, 17.473], [9.054, 1.97, 19.182], [10.129, 5.456, 22.82], [2.072, 5.462, 22.859], [7.64, 3.714, 21.051], [0.755, 6.3, 14.814], [0.924, 0.206, 22.439], [9.024, 9.024, 19.25], [10.166, 3.705, 20.862], [2.073, 8.955, 22.859], [3.919, 0.033, 16.914], [4.873, 5.468, 22.8], [10.496, 0.239, 18.838], [3.504, 8.96, 21.324], [0.131, 3.604, 18.701], [4.794, 5.568, 15.414], [1.028, 5.523, 18.978], [4.875, 1.967, 22.802], [1.112, 1.811, 18.794], [10.166, 7.208, 20.863], [4.914, 7.212, 20.842], [6.159, 8.693, 18.346], [4.234, 4.334, 16.992], [8.757, 5.463, 21.347], [6.22, 5.729, 18.685], [8.756, 1.963, 21.346], [0.924, 7.208, 22.441], [7.642, 7.215, 21.051], [6.165, 0.216, 22.434], [4.873, 8.965, 22.798], [2.421, 5.395, 17.438], [0.925, 3.707, 22.441], [2.386, 0.208, 21.041], [4.914, 3.711, 20.846], [0.92, 9.011, 18.285], [1.453, 3.77, 17.139], [4.269, 1.998, 19.052], [6.166, 3.714, 22.434], [9.327, 0.245, 17.14], [3.735, 8.938, 19.214], [7.313, 5.465, 22.864], [1.026, 6.809, 16.792], [2.388, 3.711, 21.044], [10.129, 8.964, 22.818], [7.9, 9.214, 17.529], [5.787, 3.928, 14.824], [2.075, 1.957, 22.858], [6.77, 0.538, 17.825], [6.166, 7.215, 22.431], [9.228, 3.789, 17.182], [1.698, 2.378, 12.284], [4.851, 7.264, 18.726], [7.871, 5.322, 17.617], [9.327, 6.792, 14.844], [3.505, 1.96, 21.327], [7.316, 1.967, 22.869], [7.638, 0.217, 21.052], [5.07, 3.844, 18.746], [7.313, 8.966, 22.864], [3.504, 5.462, 21.326], [4.896, 0.084, 18.571], [2.385, 7.21, 21.039], [8.756, 8.966, 21.345], [0.4, 4.84, 13.358], [4.01, 6.996, 16.867], [2.737, 5.369, 15.093], [4.913, 0.213, 20.845], [10.133, 1.957, 22.815], [10.164, 0.204, 20.86], [10.381, 7.232, 18.696], [8.105, 1.985, 17.308], [5.375, 8.256, 11.828], [3.678, 5.463, 19.188], [2.87, 4.715, 12.333], [1.593, 7.842, 14.186], [6.838, 6.248, 15.859], [2.243, 9.121, 16.116], [3.21, 2.256, 15.757], [8.18, 10.456, 13.516]]}, "structure_after_r2SCAN": {"cell_angstrom": [10.5, 10.5, 28.0], "elements": "Si O O O O O Si O O O O O Si Si O Si O O O Si O O O Si O Si Si Si O O Si Si O Si Si Si O O O Si Si O Si O O Si O O O O O Si O Si O O O O Si O Si O Si O O O O O O O O O O O O O O O Hf Hf O O O O O Hf Hf Hf Hf O O O O O O O Hf O Hf Hf O Hf O Hf Hf O O O O O Hf O O O O O O Hf O O O Hf O O Hf Hf O Hf O O Hf O Hf Hf O Hf O O O O O O Hf Hf O O Ac O O Ac Tl Tl", "tags": "11011111001111111000010010000111011000100000100000101010101000101110011111122212122121211121221121222221222111211212211212111112221221221112221111111111", "positions_angstrom": [[0.334, 2.001, 11.614], [2.077, 0.672, 14.467], [5.498, 1.942, 7.7], [7.897, 9.079, 15.65], [7.028, 3.798, 17.905], [3.681, 7.343, 10.138], [2.414, 6.589, 9.368], [7.905, 2.34, 15.427], [8.62, 5.064, 6.601], [3.021, 6.167, 7.907], [3.492, 0.562, 12.244], [7.204, 3.655, 10.728], [4.858, 8.426, 10.33], [6.142, 2.842, 11.672], [4.999, 6.417, 13.523], [9.629, 4.448, 12.892], [6.701, 6.105, 11.461], [2.45, 4.68, 5.698], [6.457, 4.384, 7.93], [3.416, 8.642, 6.162], [3.221, 0.674, 7.34], [8.142, 5.739, 9.224], [1.993, 8.897, 6.958], [6.089, 3.212, 6.878], [8.416, 4.482, 13.97], [8.752, 9.887, 7.223], [2.376, 6.126, 6.392], [6.188, 8.374, 7.713], [5.011, 3.895, 5.875], [3.643, 1.781, 9.808], [6.15, 7.099, 12.604], [4.332, 0.783, 10.881], [9.232, 0.253, 5.923], [7.801, 5.175, 10.7], [7.264, 3.399, 14.396], [0.744, 7.982, 7.484], [3.233, 3.182, 7.693], [9.786, 8.64, 7.395], [1.15, 7.586, 9.019], [7.53, 5.58, 7.717], [8.826, 3.444, 6.502], [0.48, 1.343, 7.541], [0.002, 1.269, 5.981], [3.533, 9.895, 5.131], [2.014, 5.416, 10.348], [3.462, 3.5, 6.094], [7.404, 2.807, 6.03], [4.726, 8.61, 7.095], [8.807, 0.345, 8.542], [3.287, 2.171, 5.187], [7.318, 7.67, 13.558], [3.953, 1.818, 8.242], [0.642, 0.487, 12.186], [2.821, 0.724, 5.734], [4.778, 3.608, 11.892], [9.991, 2.781, 5.574], [5.842, 1.318, 11.119], [9.069, 2.975, 8.044], [7.968, 7.559, 15.058], [6.768, 6.92, 7.294], [9.789, 1.638, 8.601], [0.836, 6.633, 6.554], [2.075, 0.954, 12.919], [7.237, 9.408, 7.049], [4.269, 9.892, 10.096], [10.406, 1.93, 10.072], [9.77, 2.862, 12.459], [3.229, 7.18, 5.481], [1.272, 0.677, 5.22], [9.179, 5.242, 11.556], [6.89, 2.51, 13.087], [6.112, 8.333, 9.316], [9.306, 5.779, 19.33], [9.01, 7.594, 17.576], [9.33, 2.351, 19.271], [10.466, 5.838, 22.916], [2.409, 5.843, 22.955], [7.977, 4.095, 21.147], [0.904, 6.531, 14.924], [1.261, 0.588, 22.536], [9.308, 9.407, 19.332], [10.504, 4.087, 20.959], [2.41, 9.337, 22.956], [4.171, 0.427, 17.002], [5.211, 5.849, 22.897], [10.772, 0.616, 18.915], [3.842, 9.342, 21.421], [0.374, 3.984, 18.8], [4.986, 5.824, 15.495], [1.312, 5.907, 19.09], [5.212, 2.349, 22.899], [1.373, 2.198, 18.911], [10.503, 7.589, 20.959], [5.252, 7.594, 20.939], [6.426, 9.044, 18.374], [4.448, 4.641, 17.102], [9.094, 5.845, 21.443], [6.496, 6.087, 18.812], [9.094, 2.345, 21.443], [1.262, 7.59, 22.538], [7.979, 7.597, 21.148], [6.502, 0.597, 22.531], [5.211, 9.346, 22.895], [2.659, 5.751, 17.539], [1.263, 4.089, 22.538], [2.723, 0.589, 21.138], [5.251, 4.092, 20.943], [1.206, 9.38, 18.364], [1.672, 4.138, 17.238], [4.551, 2.362, 19.179], [6.504, 4.096, 22.53], [9.583, 0.619, 17.225], [4.042, 9.302, 19.312], [7.651, 5.847, 22.96], [1.228, 7.148, 16.874], [2.726, 4.092, 21.141], [10.466, 9.345, 22.915], [8.174, 9.581, 17.595], [5.963, 4.171, 14.93], [2.413, 2.338, 22.955], [7.044, 0.903, 17.933], [6.504, 7.597, 22.528], [9.473, 4.161, 17.264], [1.813, 2.522, 12.223], [5.128, 7.626, 18.808], [8.124, 5.688, 17.724], [9.452, 6.98, 14.946], [3.843, 2.342, 21.424], [7.654, 2.348, 22.965], [7.975, 0.598, 21.149], [5.333, 4.205, 18.835], [7.651, 9.348, 22.961], [3.842, 5.844, 21.423], [5.165, 0.454, 18.642], [2.723, 7.592, 21.136], [9.093, 9.348, 21.442], [0.526, 5.043, 13.459], [4.243, 7.325, 16.951], [2.918, 5.673, 15.208], [5.25, 0.595, 20.942], [10.471, 2.339, 22.912], [10.502, 0.585, 20.956], [10.657, 7.612, 18.769], [8.362, 2.35, 17.385], [5.456, 8.343, 11.831], [3.961, 5.836, 19.286], [2.975, 4.944, 12.383], [1.686, 8.061, 14.238], [7.002, 6.559, 15.979], [2.545, 9.371, 16.155], [3.375, 2.566, 15.798], [8.317, 10.683, 13.533]]}, "run_times": ["melt and quench of 2 cells with the learned potential PET-MAD, 64 runs (152 atoms): 2,760 to 8,044 s each on 4 vCPUs (AMD EPYC).", "r²SCAN relaxation, 127 runs (152 atoms): 263 to 1,882 s each on 16 vCPUs (AMD EPYC, Intel Xeon).", "HSE06 single point, 4 runs (152 atoms): 665 to 1,235 s each on 16 vCPUs (AMD EPYC, Intel Xeon)."]}